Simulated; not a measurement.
{"formula": "LiCe2HO3", "space_group": "Immm", "property": "infrared spectrum", "method": {"name": "r²SCAN+U (U = 1 eV on Ce), from the harmonic vibrations at Γ and the Born charges, with those charges from Berry phases, and with the electronic permittivity in HSE06", "program": "dft", "known_error": "In our tests of r²SCAN on 200 measured infrared and Raman lines of 41 crystals, half of the frequencies were within 1.6% and nine in ten within 7%, soft ones worst, but no intensity was compared with a measurement; none of those tests was on a magnet or was in r²SCAN+U."}, "notes": ["By symmetry, the optical modes are 2Ag + 2B2g + 2B3g, seen in Raman spectra alone; and 4B1u + 4B2u + 4B3u, seen in infrared spectra alone.", "Only a few kinds of bond are examined in naming a mode's motion, so it may also stretch others.", "The magnetic order has less symmetry than the atoms, and the modes are averaged over its domains, so any splitting that it causes is left out.", "The lines are at their harmonic, transverse frequencies. Stability away from Γ wasn't calculated. Intensities are areas, averaged over directions and for a mole of the formula as it's written. A relative one has the largest as 100, and is null where symmetry forbids the line. Brackets give the direction of the field that is absorbed. Only the main shares of the kinetic energy are given.", "The remaining notes are on the crystal's structure and ground state.", "r²SCAN leaves the 4f electron of trivalent Ce at the Fermi level, which can make an insulator a metal. A partly filled 4f shell has several states in r²SCAN, and a calculation can end in one that is up to 0.1 eV per atom above the lowest.", "Beside the open 4f shell of trivalent Ce, Eu or Yb, the gap in r²SCAN usually opens at the 4f levels, and was 4 to 8 times too narrow in our tests on five oxides.", "r²SCAN can choose the wrong magnetic order, or give one to a crystal that really has none."], "caution": "Some of these results are doubtful; see the notes after them.", "values": {"infrared_active_lines": 12, "strongest_line_cm-1": 187, "its_intensity_km_per_mol": 1390, "total_intensity_km_per_mol": 8227, "highest_polar_longitudinal_frequency_cm-1": 1422, "lines": [{"frequency_cm-1": 97, "symmetry": "B2g", "relative_intensity": null, "raman_active": true, "kinetic_energy": "Ce 99%"}, {"frequency_cm-1": 97, "symmetry": "B3g", "relative_intensity": null, "raman_active": true, "kinetic_energy": "Ce 100%"}, {"frequency_cm-1": 164, "symmetry": "B3u (∥ a)", "relative_intensity": 74, "raman_active": false, "kinetic_energy": "O 89%"}, {"frequency_cm-1": 178, "symmetry": "B2u (∥ b)", "relative_intensity": 100, "raman_active": false, "kinetic_energy": "O 83%"}, {"frequency_cm-1": 187, "symmetry": "B1u (∥ c)", "relative_intensity": 100, "raman_active": false, "kinetic_energy": "Li 54%, O 43%"}, {"frequency_cm-1": 217, "symmetry": "Ag", "relative_intensity": null, "raman_active": true, "kinetic_energy": "Ce 98%"}, {"frequency_cm-1": 243, "symmetry": "B2g", "relative_intensity": null, "raman_active": true, "kinetic_energy": "O 99%"}, {"frequency_cm-1": 266, "symmetry": "B1u (∥ c)", "relative_intensity": 57, "raman_active": false, "kinetic_energy": "O 47%, Li 38%"}, {"frequency_cm-1": 282, "symmetry": "B3g", "relative_intensity": null, "raman_active": true, "kinetic_energy": "O 100%"}, {"frequency_cm-1": 291, "symmetry": "B3u (∥ a)", "relative_intensity": 40, "raman_active": false, "kinetic_energy": "O 84%"}, {"frequency_cm-1": 326, "symmetry": "B2u (∥ b)", "relative_intensity": 1, "raman_active": false, "kinetic_energy": "O 76%, Li 18%"}, {"frequency_cm-1": 396, "symmetry": "Ag", "relative_intensity": null, "raman_active": true, "kinetic_energy": "O 98%"}, {"frequency_cm-1": 411, "symmetry": "B1u (∥ c)", "relative_intensity": 11, "raman_active": false, "kinetic_energy": "O 80%, H 15%"}, {"frequency_cm-1": 479, "symmetry": "B3u (∥ a)", "relative_intensity": 23, "raman_active": false, "kinetic_energy": "Li 85%"}, {"frequency_cm-1": 685, "symmetry": "B2u (∥ b)", "relative_intensity": 26, "raman_active": false, "kinetic_energy": "Li 78%, O 21%", "motion": "stretches Li–O"}, {"frequency_cm-1": 806, "symmetry": "B1u (∥ c)", "relative_intensity": 69, "raman_active": false, "kinetic_energy": "H 83%"}, {"frequency_cm-1": 965, "symmetry": "B2u (∥ b)", "relative_intensity": 67, "raman_active": false, "kinetic_energy": "H 94%"}, {"frequency_cm-1": 1409, "symmetry": "B3u (∥ a)", "relative_intensity": 23, "raman_active": false, "kinetic_energy": "H 96%", "motion": "stretches Li–H"}]}, "structure": {"cell": {"a": 3.505, "b": 3.734, "c": 12.737}, "sites": [["Li", "2a", 0, 0, 0], ["Ce", "4i", 0, 0, 0.363], ["O", "2d", 0.5, 0, 0.5], ["O", "4i", 0, 0, 0.1771], ["H", "2b", 0, 0.5, 0.5]], "relaxed_in": "r²SCAN", "starting_structure": "a calculated one from the Materials Project"}, "ground_state": {"method": "r²SCAN", "program": "dft", "energy_above_hull_meV_per_atom": 1, "magnetic_order": "ferromagnetic", "kind_of_order_is_decided_in_this_method": false}, "notes_on_the_results": {"notes": ["In r²SCAN the gap is under 0.3 eV, so the crystal was relaxed again in r²SCAN+U, with a U of 1 eV on Ce. These results are for that crystal, and the structure that is given is the one from which it began. The new cell is 0.8% larger, and its gap on the k-mesh is 0.71 eV. In our tests HSE06's electronic permittivity was 5% below the measured one in MnO, and 7 to 25% below PBEsol+U's in four oxides.", "The second strongest line, at 178 cm⁻¹, is 100% as strong as the strongest, so a small error could make them change places.", "The Born charges, as means over directions and each element's atoms, are 0.92 for Li, 4.14 for Ce, −2.74 for O and −0.98 for H. A line's dipole needn't follow from the mean Born charges, since their principal values run from −3.19 to −1.90 for O and from −1.21 to −0.60 for H.", "The remaining notes are on the crystal's structure and ground state.", "The magnetic order is undecided, since the lowest states are too close to rank with confidence.", "A distortion to a lower symmetry shifts atoms by up to 0.06 Å, which is averaged out in the structure that is given."]}, "run_times": {"this_property": ["r²SCAN+U single point, 3 runs (spin-polarised): from 53 s to 1.8 min (both of those: 28 atoms, 36 k-points) on 16 vCPUs (AMD EPYC), summing to 3.8 min.", "r²SCAN+U single point (28 atoms, 144 k-points, spin-polarised): 8.3 min on 32 vCPUs (AMD EPYC).", "r²SCAN+U search for the lowest filling of the orbitals (28 atoms, 8 k-points, spin-polarised, light settings): 5.6 min on 4 vCPUs (AMD EPYC).", "r²SCAN+U relaxation, 2 runs (28 atoms, spin-polarised): 10 min (144 k-points, 2 steps) and 24 min (60 k-points, 17 steps) on 16 vCPUs (AMD EPYC).", "r²SCAN+U single point with band energies, 2 runs (14 atoms, 240 k-points, spin-polarised): 59 s (bands at 17 k-points) and 78 s (bands at 214 k-points) on 16 vCPUs (AMD EPYC).", "r²SCAN+U finite-difference Γ-point phonons with their ground state (14 atoms, 240 k-points, spin-polarised): 2.4 h on 16 vCPUs (AMD EPYC).", "r²SCAN+U single point with Berry-phase polarisation, 22 runs (14 atoms, 605 k-points, spin-polarised): 2.9 to 10 min each on 16 vCPUs (AMD EPYC), summing to 2.7 h.", "HSE06 single point (14 atoms, 60 k-points, spin-polarised): 82 min on 16 vCPUs (AMD EPYC).", "HSE06 DFPT permittivity and Born charges with their ground state (14 atoms, 60 k-points, spin-polarised): 2.2 h on 32 vCPUs (AMD EPYC).", "Together these used 189 vCPU-hours."]}}